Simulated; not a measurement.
{"material": "Mo₀.₇₅W₀.₂₅S₂ on HfS₂", "family": "stacked monolayers of transition-metal dichalcogenides", "design": {"first": "HfS2", "second": "Mo0.75W0.25S2"}, "what": "The band offsets of one monolayer on another. The barrier for an electron is the second sheet's conduction edge less the first's, and for a hole the first's valence edge less the second's. Where a sheet's two faces are of different elements, the one named last faces the other sheet. A polar sheet's free structure may be given either way up. No sheet's stability was tested. Structures are Cartesian, in Å.", "method": "Each free sheet is relaxed in r²SCAN+rVV10 within its structure type, after a rough relaxation in PBEsol. Its band edges against the vacuum are HSE06's, with r²SCAN's shift by spin–orbit coupling. A slightly strained common cell, relaxed in r²SCAN+rVV10, adds the dipole that joining makes. It stands for a twisted or incommensurate stack, on which the spacing and binding depend. The sheets' mixing of states and screening of each other are left out, as are excitons, and an alloy is one ordered cell. All is in VASP, without spin polarisation.", "check_against_measurements": {"summary": "Five measured barriers for electrons, all between dichalcogenides of Mo, W or Pt, were missed by 0.07 eV on average, and the difference between two that share a sheet by 0.13 eV, against 0.29 for predicting no change. Three are differences of excitons' energies that neglect their binding, so are probably too small (Baranowski 2017, Catanzaro 2023, Zhao 2024), one is converted from a valence offset (Li 2021, with Goryca 2019's gaps), and the only one from tunnelling spectra was missed by 0.26 eV (Zhang 2025). No polar sheet, no sheet of Zr, Hf or Pd, and no gap or binding energy was checked.", "properties": {"barrier for electrons": {"bar": "missed, with only five measured junctions and four independent changes, where it asks for six of each (their error in a change was 0.13 eV, against 0.29 for predicting none)", "least_change_taken_as_resolved": "0.3 eV"}}, "failed": {"barrier for holes": "an error in a change of 1.12 eV, against a bar of 0.35 and 1.07 for predicting no change, mostly through three doubtful measurements among nine"}}, "first": {"name": "HfS2", "formula": "HfS2", "structure_type": "octahedra, like CdI₂", "edges_against_the_facing_vacuum_eV": {"r2SCAN": {"valence": -6.692, "conduction": -5.065}, "HSE06": {"valence": -6.999, "conduction": -4.911}, "HSE06_with_spin_orbit_shift": {"valence": -6.925, "conduction": -4.918}}, "edges_in_this_cell's_zone": ["Γ", "M"], "gap_eV": 2.007, "least_direct_gap_eV": 2.883, "vacuum_rise_from_far_to_facing_side_eV": 0.0, "before_relaxing": {"symbols": ["S", "Hf", "S"], "cell": [[3.6465, 0.0, 0.0], [-1.82325, 3.157962, 0.0], [0.0, 0.0, 16.877623]], "positions": [[-0.0, 2.105308, 7.0], [0.0, 0.0, 8.438812], [1.82325, 1.052654, 9.877623]]}, "relaxed": {"symbols": ["S", "Hf", "S"], "cell": [[3.628752, 0.0, 0.0], [-1.814376, 3.142591, 0.0], [0.0, 0.0, 16.875097]], "positions": [[-0.0, 2.095061, 7.0], [-0.0, 0.0, 8.437548], [1.814376, 1.04753, 9.875097]]}}, "second": {"name": "Mo0.75W0.25S2", "formula": "Mo3WS8", "structure_type": "trigonal prisms, with the metals ordered in a 2×2 cell", "edges_against_the_facing_vacuum_eV": {"r2SCAN": {"valence": -6.063, "conduction": -4.268}, "HSE06": {"valence": -6.303, "conduction": -4.122}, "HSE06_with_spin_orbit_shift": {"valence": -6.196, "conduction": -4.132}}, "edges_in_this_cell's_zone": ["K", "K"], "gap_eV": 2.064, "least_direct_gap_eV": 2.064, "vacuum_rise_from_far_to_facing_side_eV": 0.0, "before_relaxing": {"symbols": ["S", "Mo", "S", "S", "Mo", "S", "S", "Mo", "S", "S", "W", "S"], "cell": [[6.3142, 0.0, 0.0], [-3.1571, 5.468258, 0.0], [0.0, 0.0, 17.153204]], "positions": [[-0.0, 1.822753, 7.0], [0.0, 0.0, 8.576602], [-0.0, 1.822753, 10.153204], [-1.57855, 4.556881, 7.0], [-1.57855, 2.734129, 8.576602], [-1.57855, 4.556881, 10.153204], [3.1571, 1.822753, 7.0], [3.1571, 0.0, 8.576602], [3.1571, 1.822753, 10.153204], [1.57855, 4.556881, 7.0], [1.57855, 2.734129, 8.576602], [1.57855, 4.556881, 10.153204]]}, "relaxed": {"symbols": ["S", "Mo", "S", "S", "Mo", "S", "S", "Mo", "S", "S", "W", "S"], "cell": [[6.349669, 0.0, 0.0], [-3.174834, 5.498974, 0.0], [0.0, 0.0, 17.115936]], "positions": [[0.002438, 1.834399, 7.001207], [-3.170105, 5.496244, 8.557968], [0.002438, 1.834399, 10.114729], [-1.587417, 4.582479, 7.0], [-1.587417, 2.754948, 8.557968], [-1.587417, 4.582479, 10.115936], [3.172396, 1.834399, 7.001207], [-0.00473, 5.496244, 8.557968], [3.172396, 1.834399, 10.114729], [1.587417, 4.579663, 7.001207], [1.587417, 2.749487, 8.557968], [1.587417, 4.579663, 10.114729]]}}, "alignment": "type II, with electrons in HfS₂ and holes in Mo₀.₇₅W₀.₂₅S₂, 1.31 eV apart", "barriers_from_first_into_second_eV": {"electron": 0.759, "hole": -0.701}, "stack": {"principal_strains": [[-0.0146, -0.0146], [0.0152, 0.0152]], "spacing_A": 3.325, "rigid_binding_meV_per_A2": 15.86, "rise_of_second_sheet_by_the_dipole_eV": -0.027, "before_relaxing": {"symbols": ["S", "Hf", "S", "S", "Hf", "S", "S", "Hf", "S", "S", "Hf", "S", "S", "Hf", "S", "S", "Hf", "S", "S", "Hf", "S", "S", "Hf", "S", "S", "Hf", "S", "S", "Hf", "S", "S", "Hf", "S", "S", "Hf", "S", "S", "Hf", "S", "S", "Mo", "S", "S", "Mo", "S", "S", "Mo", "S", "S", "W", "S", "S", "Mo", "S", "S", "Mo", "S", "S", "Mo", "S", "S", "W", "S", "S", "Mo", "S", "S", "Mo", "S", "S", "Mo", "S", "S", "W", "S", "S", "Mo", "S", "S", "Mo", "S", "S", "Mo", "S", "S", "W", "S"], "cell": [[12.892925, 0.0, 0.0], [-6.446462, 11.165602, 0.0], [0.0, 0.0, 23.393033]], "positions": [[-1.487644, 8.875222, 7.0], [-2.975289, 10.306709, 8.437548], [-3.471172, 8.302627, 9.875097], [1.983528, 8.016329, 7.0], [0.495883, 9.447817, 8.437548], [0.0, 7.443735, 9.875097], [5.4547, 7.157437, 7.0], [3.967055, 8.588924, 8.437548], [3.471173, 6.584842, 9.875097], [8.925872, 6.298544, 7.0], [7.438227, 7.730032, 8.437548], [6.942345, 5.72595, 9.875097], [-0.495881, 5.439652, 7.0], [-1.983526, 6.87114, 8.437548], [-2.479409, 4.867057, 9.875097], [2.975291, 4.580759, 7.0], [1.487646, 6.012247, 8.437548], [0.991764, 4.008165, 9.875097], [6.446463, 3.721867, 7.0], [4.958818, 5.153355, 8.437548], [4.462936, 3.149273, 9.875097], [9.917635, 2.862975, 7.0], [8.42999, 4.294462, 8.437548], [7.934108, 2.29038, 9.875097], [0.495882, 2.004082, 7.0], [-0.991763, 3.43557, 8.437548], [11.40528, 1.431488, 9.875097], [3.967054, 1.14519, 7.0], [2.479409, 2.576677, 8.437548], [1.983527, 0.572595, 9.875097], [7.438226, 0.286297, 7.0], [5.950581, 1.717785, 8.437548], [-0.991763, 10.879305, 9.875097], [4.462937, 10.593007, 7.0], [9.421753, 0.858892, 8.437548], [2.479409, 10.020412, 9.875097], [-4.958816, 9.734114, 7.0], [0.0, 0.0, 8.437548], [5.950582, 9.16152, 9.875097], [-1.301615, 4.819476, 16.391826], [3.528431, 5.750029, 14.835065], [-1.301615, 4.819476, 13.278304], [1.921617, 4.822334, 16.393033], [0.314802, 5.750029, 14.835065], [1.921617, 4.822334, 13.277097], [9.98217, 2.032363, 16.391826], [1.921617, 2.966945, 14.835065], [9.98217, 2.032363, 13.278304], [0.307525, 2.032363, 16.391826], [-1.301615, 2.961401, 14.835065], [0.307525, 2.032363, 13.278304], [5.144848, 4.819476, 16.391826], [9.974894, 5.750029, 14.835065], [5.144848, 4.819476, 13.278304], [8.36808, 4.822334, 16.393033], [6.761265, 5.750029, 14.835065], [8.36808, 4.822334, 13.277097], [3.535707, 2.032363, 16.391826], [8.36808, 2.966945, 14.835065], [3.535707, 2.032363, 13.278304], [6.753988, 2.032363, 16.391826], [5.144848, 2.961401, 14.835065], [6.753988, 2.032363, 13.278304], [-4.524846, 10.402277, 16.391826], [0.3052, 11.33283, 14.835065], [-4.524846, 10.402277, 13.278304], [-1.301614, 10.405135, 16.393033], [-2.908429, 11.33283, 14.835065], [-1.301614, 10.405135, 13.277097], [6.758939, 7.615164, 16.391826], [-1.301614, 8.549746, 14.835065], [6.758939, 7.615164, 13.278304], [-2.915706, 7.615164, 16.391826], [-4.524846, 8.544202, 14.835065], [-2.915706, 7.615164, 13.278304], [1.921617, 10.402277, 16.391826], [6.751663, 11.33283, 14.835065], [1.921617, 10.402277, 13.278304], [5.144849, 10.405135, 16.393033], [3.538034, 11.33283, 14.835065], [5.144849, 10.405135, 13.277097], [0.312476, 7.615164, 16.391826], [5.144849, 8.549746, 14.835065], [0.312476, 7.615164, 13.278304], [3.530757, 7.615164, 16.391826], [1.921617, 8.544202, 14.835065], [3.530757, 7.615164, 13.278304]]}, "relaxed": {"symbols": ["S", "Hf", "S", "S", "Hf", "S", "S", "Hf", "S", "S", "Hf", "S", "S", "Hf", "S", "S", "Hf", "S", "S", "Hf", "S", "S", "Hf", "S", "S", "Hf", "S", "S", "Hf", "S", "S", "Hf", "S", "S", "Hf", "S", "S", "Hf", "S", "S", "Mo", "S", "S", "Mo", "S", "S", "Mo", "S", "S", "W", "S", "S", "Mo", "S", "S", "Mo", "S", "S", "Mo", "S", "S", "W", "S", "S", "Mo", "S", "S", "Mo", "S", "S", "Mo", "S", "S", "W", "S", "S", "Mo", "S", "S", "Mo", "S", "S", "Mo", "S", "S", "W", "S"], "cell": [[12.892925, 0.0, 0.0], [-6.446462, 11.165602, 0.0], [0.0, 0.0, 23.332882]], "positions": [[-1.488616, 8.874254, 7.001861], [-2.976323, 10.306915, 8.461272], [-3.474162, 8.306811, 9.919097], [1.982834, 8.016834, 7.001789], [0.495992, 9.448365, 8.460016], [-0.00254, 7.442672, 9.913378], [5.454475, 7.157349, 7.001901], [3.968411, 8.58953, 8.461436], [3.471406, 6.581413, 9.919881], [8.925121, 6.299432, 7.00066], [7.438236, 7.729864, 8.462434], [6.940181, 5.726054, 9.92467], [-0.495041, 5.438992, 7.001772], [-1.984044, 6.869946, 8.460945], [-2.482178, 4.86614, 9.921802], [2.974427, 4.579515, 7.000701], [1.488534, 6.011838, 8.461234], [0.989191, 4.005967, 9.923048], [6.446666, 3.722041, 7.0], [4.95914, 5.153378, 8.461929], [4.465462, 3.148684, 9.92346], [9.918442, 2.863065, 7.002031], [8.42949, 4.294358, 8.461927], [7.938335, 2.292603, 9.92192], [0.496198, 2.002973, 7.000961], [-0.991589, 3.434672, 8.462737], [11.408229, 1.430363, 9.925377], [3.967024, 1.145624, 7.002029], [2.479072, 2.576907, 8.462962], [1.983048, 0.573975, 9.923588], [7.440095, 0.286798, 7.000931], [5.950333, 1.7188, 8.461202], [-0.990382, 10.882863, 9.915052], [4.46471, 10.59398, 7.000827], [9.422253, 0.859358, 8.462273], [2.483141, 10.017961, 9.916589], [-4.960202, 9.735091, 7.00081], [0.000281, 0.0002, 8.462923], [5.949996, 9.162023, 9.924108], [-1.30111, 4.816378, 16.326865], [3.528654, 5.750771, 14.78708], [-1.297637, 4.818771, 13.246032], [1.921478, 4.821624, 16.330794], [0.317266, 5.749144, 14.788667], [1.926209, 4.826063, 13.243966], [9.983687, 2.033795, 16.327608], [1.921719, 2.968242, 14.784967], [9.980131, 2.033945, 13.242709], [0.306287, 2.033459, 16.325612], [-1.301611, 2.960365, 14.784023], [0.307265, 2.03292, 13.241175], [5.145328, 4.817307, 16.326055], [-2.918067, 5.74769, 14.78762], [5.144639, 4.819783, 13.242243], [8.36714, 4.821743, 16.330165], [6.762505, 5.749416, 14.78519], [8.369801, 4.82184, 13.240866], [3.536678, 2.033634, 16.327847], [8.36724, 2.968088, 14.785781], [3.534778, 2.030417, 13.243448], [6.752352, 2.034137, 16.327387], [5.142644, 2.961389, 14.785144], [6.748429, 2.031987, 13.246306], [-4.525192, 10.39981, 16.326413], [6.748991, 0.167388, 14.790247], [-4.525229, 10.39703, 13.244328], [-1.303144, 10.40508, 16.332882], [3.537487, 0.166062, 14.787552], [-1.302485, 10.402285, 13.25224], [6.760377, 7.616115, 16.327661], [-1.301623, 8.549797, 14.791203], [6.759998, 7.61427, 13.242247], [-2.917343, 7.615552, 16.328343], [-4.525174, 8.542392, 14.785898], [-2.913851, 7.611251, 13.250327], [1.922179, 10.400777, 16.328691], [0.30424, 0.166827, 14.784874], [1.917139, 10.404254, 13.2522], [5.14439, 10.405228, 16.330142], [9.985053, 0.168072, 14.78661], [5.144064, 10.407748, 13.241644], [0.314186, 7.615975, 16.331056], [5.145763, 8.552121, 14.786088], [0.315267, 7.616662, 13.255738], [3.530416, 7.616446, 16.327938], [1.921808, 8.545255, 14.789518], [3.530418, 7.620247, 13.248256]]}}, "run_times": ["r²SCAN+rVV10 relaxation of a free sheet in VASP, on 9×9 k-points (3 atoms): 265 s on 16 vCPUs (Intel Xeon).", "r²SCAN and HSE06 bands of a free sheet in VASP, on 18×18 k-points (3 atoms): 206 s on 16 vCPUs (Intel Xeon).", "r²SCAN bands of a free sheet with spin–orbit coupling in VASP, on 36×36 k-points (3 atoms): 525 s on 16 vCPUs (AMD EPYC).", "r²SCAN+rVV10 relaxation of a free sheet in VASP, on 5×5 k-points (12 atoms): 1,232 s on 16 vCPUs (AMD EPYC).", "r²SCAN and HSE06 bands of a free sheet in VASP, on 6×6 k-points (12 atoms): 206 s on 60 vCPUs (Intel Xeon).", "r²SCAN bands of a free sheet with spin–orbit coupling in VASP, on 6×6 k-points (12 atoms): 203 s on 60 vCPUs (Intel Xeon).", "r²SCAN+rVV10 search for the stack's spacing in VASP, on 2×2 k-points (87 atoms): 1,762 s on 60 vCPUs (Intel Xeon).", "r²SCAN+rVV10 relaxation of the stack in VASP, on 2×2 k-points (87 atoms): 1,192 s on 60 vCPUs (Intel Xeon).", "r²SCAN+rVV10 energy and dipole of the stack in VASP, on 2×2 k-points (87 atoms): 1,082 s on 60 vCPUs (Intel Xeon).", "r²SCAN+rVV10 energy and dipole of the stack's lower sheet in VASP, on 2×2 k-points (39 atoms): 670 s on 60 vCPUs (Intel Xeon).", "r²SCAN+rVV10 energy and dipole of the stack's upper sheet in VASP, on 2×2 k-points (48 atoms): 458 s on 60 vCPUs (Intel Xeon)."]}